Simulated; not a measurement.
{"formula": "KInSiSe3", "space_group": "P-1", "property": "electric field gradients and quadrupole couplings", "method": {"name": "r²SCAN+rVV10", "program": "dft", "known_error": "In our tests on 74 crystals, 83 quadrupole couplings of various elements lay typically 10% from the measured ones, and within 25% four times in five, though small ones can be far off."}, "notes": ["The gradients are for atoms at rest. Vzz is the tensor's principal value of largest size. A coupling is the size of eQVzz/h, for the isotope's tabulated quadrupole moment Q (Stone, IAEA, INDC(NDS)-0833, 2021). A site's number counts its element's sites in the structure's order.", "Spin–orbit coupling is left out, which can move the gradients at and beside In. In our tests it moved some heavy elements' by next to nothing, and Bi's in Bi₂Se₃ by over half.", "The remaining notes are on the crystal's structure and ground state.", "The gap in r²SCAN+rVV10 is typically 20 to 30% too narrow, by our tests."], "caution": "Some of these results are doubtful; see the notes after them.", "values": {"sites": {"K": {"Vzz_1e21_V_per_m2": 0.87, "asymmetry": 0.31, "isotope": "39K", "quadrupole_coupling_size_MHz": 1.26, "highest_NQR_line_MHz": 0.642}, "In": {"Vzz_1e21_V_per_m2": -8.31, "asymmetry": 0.49, "Vzz_axis": "at 29° to its shortest bond (to Se)", "isotope": "115In", "quadrupole_coupling_size_MHz": 155, "highest_NQR_line_MHz": 25.4}, "Si": {"Vzz_1e21_V_per_m2": 1.92, "asymmetry": 0.88}, "Se1": {"Vzz_1e21_V_per_m2": 22.9, "asymmetry": 0.18}, "Se2": {"Vzz_1e21_V_per_m2": -27.6, "asymmetry": 0.56}, "Se3": {"Vzz_1e21_V_per_m2": 25.2, "asymmetry": 0.5}}}, "structure": {"cell": {"a": 6.915, "b": 6.979, "c": 8.736, "alpha": 90.31, "beta": 69.08, "gamma": 64.25}, "sites": [["K", "2i", 0.1091, 0.0815, 0.1741], ["In", "2i", 0.2821, 0.3359, 0.5876], ["Si", "2i", 0.4436, 0.4613, 0.1816], ["Se", "2i", 0.2637, 0.7191, 0.4098], ["Se", "2i", 0.2278, 0.5352, 0.0177], ["Se", "2i", 0.4534, 0.8741, 0.7613]], "relaxed_in": "r²SCAN+rVV10", "starting_structure": "a calculated one from the Open Quantum Materials Database"}, "ground_state": {"method": "r²SCAN+rVV10", "program": "dft", "energy_above_hull_meV_per_atom": 90, "magnetic_order": "none"}, "notes_on_the_results": {"notes": ["By Löwdin's projections, In's p orbital along the axis of Vzz holds 0.47 electrons, and the two across it 0.34 each on average. These counts move charge from anions to cations, so they compare only between sites with like neighbours, and to about 0.03 electron. In our tests an imbalance of under 0.2 electron followed the gradient poorly.", "Where the asymmetry is near 1, Vzz's sign and axis say little."]}, "run_times": {"this_property": ["r²SCAN+rVV10 single point with electric field gradients (12 atoms, 120 k-points): 17 s on 16 vCPUs (Intel Xeon).", "r²SCAN+rVV10 single point (12 atoms, 120 k-points): 22 s on 16 vCPUs (Intel Xeon).", "Together these used 10 vCPU-minutes."]}}